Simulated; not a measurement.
{"molecule": "RuCpCl(CO)2", "what": "How dicarbonylchloro(cyclopentadienyl)ruthenium ionises, takes up an electron and breaks into ions, in the gas", "formula": "C7H5ClO2Ru", "ligands": {"Cp": "cyclopentadienyl", "CO": "carbonyl"}, "about": "Each species is calculated as one molecule in vacuum, in its lowest form found. Molecules are chosen to fill series, and some have never been made.", "series": ["The ions of MCpCl(CO)2, in the gas", "The ions of RuCp(CO)2X, in the gas", "The ions of RuCpCl(CO)ₙ, in the gas", "Ions by the loss of Cp from MCpCl(CO)2, in the gas", "Ions by the loss of Cp from RuCp(CO)2X, in the gas", "Ions by the loss of Cp from RuCpCl(CO)ₙ, in the gas", "Ions by the loss of Cl from MCpCl(CO)2, in the gas", "Ions by the loss of X from RuCp(CO)2X, in the gas", "Ions by the loss of Cl from RuCpCl(CO)ₙ, in the gas", "Ions by the loss of CO from MCpCl(CO)2, in the gas", "Ions by the loss of CO from RuCp(CO)2X, in the gas"], "method": {"program": "PySCF 2.15.1, with density fitting. Our own code converges most of its orbitals, by direct minimisation, moves the atoms, and does some of its sums in a faster order.", "structures": "Relaxed in ωB97X-D3(BJ) and def2-TZVP (def2-SVP on C and H past 12 atoms), with core potentials beyond Kr, and with diffuse s and p functions for an anion. Differences of its forces gave the harmonic vibrations. Hirshfeld's charges and spins rest on spherical, spin-restricted Hartree–Fock atoms in their ground configurations, with fractional fillings.", "search": "A neutral's shapes, conformers and spins were searched with the learned potential OrbMol-v2, and then with DFT. Each ion was relaxed in its likely spins, first in def2-SVP, from the neutral's structure, from forms that the potential proposed and, with up to 8 atoms, from stretched and bent ones. It's the lowest form that any start reached, even if its bonds changed. Other isomers weren't searched for, and may lie lower.", "energies": "Differences of single points on those structures, with all electrons and scalar relativity (X2C), in x2c-TZVPPall with diffuse s, p and d functions (on H, x2c-TZVPall with a diffuse s). Each electronic state is the lowest found in ωB97X-D3(BJ), and the other methods start from it. Open shells are unrestricted, and so is a singlet where that was found to lower it. The main method is ωB97M-V, whose VV10 term is added after convergence, and B2GP-PLYP is a double hybrid. Each species has the spin that is lowest in ωB97M-V, unless all three other functionals put another lower. PBE0, and r²SCAN more so, tend to spread a hole or an extra electron too widely, which makes such ions too stable. An anion counts only if it holds its electron, in ωB97M-V and at its own structure, since the energy of one that doesn't depends on the basis.", "shared_terms": "Every method's value includes the same spin–orbit shift, from two-component X2C with Boettger's screening, in a split-valence basis, with 30% exact and 70% non-collinear Slater exchange, whose spin part is scaled where a transition metal's spin would otherwise change. In tests that scaling itself lowered a state by up to 0.14 eV (2% of an ionisation energy), and which states had it isn't recorded. The shift can also miss much of a degenerate level's lowering, which matters most in small radicals of heavy metals. Adiabatic values and thresholds are for 0 K, with the same unscaled zero-point energies. Vertical ones have none. An affinity is positive where the anion lies below the neutral.", "neutrals_whose_search_was_refined_in_PBE0-D3(BJ)_in_dft": ["RuCpCl(CO)2", "RuCl(CO)2", "Cp", "RuCp(CO)2", "RuCpCl(CO)", "CO"]}, "checks_against_measurements": ["On 24 measured vertical ionisation energies of transition metals' compounds (d⁰ and d¹⁰ halides and oxides, metallocenes and two carbonyls), ωB97M-V is off by a mean of 0.22 eV (2.3%), which passes the limit of 5% that was set beforehand, as do its trends. It had no case like this one, so this counts as unchecked.", "On 23 measured adiabatic ionisation energies of transition metals' compounds (small oxides, carbonyls, Cp compounds and three monofluorides), ωB97M-V is off by a mean of 0.22 eV (2.9%), which passes the limit of 5% that was set beforehand, as do its trends. It had no case like this one, so this counts as unchecked.", "On 36 measured adiabatic electron affinities of transition metals' compounds (mostly oxides and carbonyls, with only two halides), ωB97M-V is off by a mean of 0.20 eV (9.8%), which passes the limit of 12% that was set beforehand, as do its trends. It had no case like this one, so this counts as unchecked.", "On 14 measured vertical detachment energies (two thirds of them of metal halides' closed-shell anions), ωB97M-V is off by a mean of 0.13 eV (2.7%), but that is too few to judge. It gave no value for 1 more. Its mean signed error is -2.0%, and its largest is 0.22 eV. Its differences between related molecules are 17% off, and 5 of the 5 that are clearly not zero have the right sign. The other methods' mean errors are PBE0-D3(BJ) 11.1% on 14, r²SCAN-D4 15.0% on 14, B2GP-PLYP-D3(BJ) 5.4% on 14, CCSD(T) 1.2% on 14.", "On 16 measured thresholds of dissociative ionisation (of halomethanes, three hydrides and three carbonyls), ωB97M-V is off by a mean of 0.25 eV (2.1%), which passes the limit of 3% that was set beforehand, as do its trends. It had no case like this one, so this counts as unchecked.", "Vertical affinities and the other thresholds have no check of their own."], "check_of_the_search": "120 of these molecules, of up to 25 atoms, were drawn at random and calculated again from other starts, with twice the search. Of 63 main-group ones, 59 kept their ionisation energies and adiabatic affinity within 0.05 eV (about 0.5% of an ionisation energy), and in 1 a value changed by over 0.2 eV or only one search found the ion. Of 57 with a transition metal, 54 kept their ionisation energies and adiabatic affinity within 0.05 eV (about 0.5% of an ionisation energy), and in none a value changed by over 0.2 eV or only one search found the ion.", "check_in_a_second_code": "Psi4 1.11 repeated ωB97M-V's single points for 56 small molecules drawn at random, from its own first guess and with no search for the electronic state. Of 99 adiabatic ionisation energies and affinities, 88 agree within 0.02 eV (about 0.2% of an ionisation energy, or 1% of an affinity), and 9 differ by over 0.1 eV. In 8 of those Psi4's total energies are the higher, as they would be if it stopped in a higher state. The median difference is 0.3 meV. ", "ionisation": {"vertical_ionisation_energy": {"eV": {"ωB97M-V": 8.27, "PBE0-D3(BJ)": 8.16, "r²SCAN-D4": 8.08, "B2GP-PLYP-D3(BJ)": 8.26}, "agreement": "They agree on its sign, and span 0.19 eV (2% of ωB97M-V's).", "of_which_eV": {"spin–orbit": -0.01}}, "adiabatic_ionisation_energy": {"eV": {"ωB97M-V": 7.93, "PBE0-D3(BJ)": 7.9, "r²SCAN-D4": 7.89, "B2GP-PLYP-D3(BJ)": 8.01}, "agreement": "They agree on its sign, and span 0.12 eV (2% of ωB97M-V's).", "of_which_eV": {"zero-point": 0.0, "spin–orbit": -0.01}}, "the_ion's_relaxation_from_the_neutral's_structure_in_ωB97M-V_eV": -0.35, "the_orbital_that_is_emptied_in_ωB97M-V": {"percent_on": {"Ru 4d": 48, "Cl 3p": 32, "C 2p": 15}, "rms_radius_Å": 1.8, "without_that_electron_it_is_a": "doublet"}}, "attachment": {"vertical_electron_affinity": {"eV": {"ωB97M-V": 0.13, "PBE0-D3(BJ)": 0.27, "r²SCAN-D4": 0.35, "B2GP-PLYP-D3(BJ)": 0.24}, "agreement": "They agree on its sign, and span 0.22 eV (169% of ωB97M-V's).", "of_which_eV": {"spin–orbit": 0.0}}, "adiabatic_electron_affinity": {"eV": {"ωB97M-V": 1.08, "PBE0-D3(BJ)": 1.15, "r²SCAN-D4": 1.29, "B2GP-PLYP-D3(BJ)": 1.13}, "agreement": "They agree on its sign, and span 0.21 eV (19% of ωB97M-V's).", "of_which_eV": {"zero-point": 0.09, "spin–orbit": 0.0}}, "anion's_vertical_detachment_energy": {"eV": {"ωB97M-V": 1.86, "PBE0-D3(BJ)": 1.88, "r²SCAN-D4": 1.86, "B2GP-PLYP-D3(BJ)": 1.84}, "agreement": "They agree on its sign, and span 0.04 eV (2% of ωB97M-V's).", "of_which_eV": {"spin–orbit": 0.0}}, "the_ion's_relaxation_from_the_neutral's_structure_in_ωB97M-V_eV": -0.86, "the_extra_electron's_orbital_in_the_relaxed_anion_in_ωB97M-V": {"percent_on": {"Ru 4d": 50, "C 2p": 22, "Cl 3p": 17}, "rms_radius_Å": 2.0, "without_that_electron_it_is_a": "singlet"}}, "breaking": {"a_threshold_is": "The least energy that an electron has to bring, for two parts at rest in their lowest forms. An ion can appear later than that, since no barrier or rate of breaking is calculated, and attachment happens only at the molecule's resonances, which aren't calculated either. A negative threshold means that the step gives out energy. To break a bond into neutrals or an ion pair, an electron usually has to excite the molecule first, which can take several eV more than the energy given. Only the breaks that are listed were calculated, and another, such as one within a ligand or the loss of H2 or HX, may need less.", "breaks": [{"parts": [{"species": "RuCl(CO)2", "name": "dicarbonylchlororuthenium", "spins": {"RuCl(CO)2": "doublet"}, "notes": ["Its ions weren't calculated here."]}, {"species": "Cp", "name": "cyclopentadienyl radical", "spins": {"Cp": "doublet", "Cp⁺": "triplet", "Cp⁻": "singlet"}, "in_ωB97M-V_eV": {"adiabatic ionisation energy": 8.32, "adiabatic electron affinity": 1.78}}], "thresholds": [{"bond dissociation energy at 0 K": "RuCpCl(CO)2 → RuCl(CO)2 + Cp", "eV": {"ωB97M-V": 3.5, "PBE0-D3(BJ)": 3.33, "r²SCAN-D4": 3.23, "B2GP-PLYP-D3(BJ)": 3.76}, "agreement": "They agree on its sign, and span 0.53 eV (15% of ωB97M-V's).", "of_which_eV": {"zero-point": -0.22, "spin–orbit": -0.01}}, {"dissociative ionisation": "e⁻ + RuCpCl(CO)2 → RuCl(CO)2 + Cp⁺ + 2 e⁻", "eV": {"ωB97M-V": 11.82, "PBE0-D3(BJ)": 11.57, "r²SCAN-D4": 11.43, "B2GP-PLYP-D3(BJ)": 11.95}, "agreement": "They agree on its sign, and span 0.52 eV (4% of ωB97M-V's).", "of_which_eV": {"zero-point": -0.14, "spin–orbit": -0.01}, "dissociation_energy_of_RuCpCl(CO)2⁺_into_these_in_ωB97M-V_eV": 3.89}, {"dissociative attachment": "e⁻ + RuCpCl(CO)2 → RuCl(CO)2 + Cp⁻", "eV": {"ωB97M-V": 1.72, "PBE0-D3(BJ)": 1.59, "r²SCAN-D4": 1.54, "B2GP-PLYP-D3(BJ)": 1.93}, "agreement": "They agree on its sign, and span 0.39 eV (23% of ωB97M-V's).", "of_which_eV": {"zero-point": -0.22, "spin–orbit": -0.01}, "dissociation_energy_of_RuCpCl(CO)2⁻_into_these_in_ωB97M-V_eV": 2.8}]}, {"parts": [{"species": "RuCp(CO)2", "name": "dicarbonyl(cyclopentadienyl)ruthenium", "spins": {"RuCp(CO)2": "doublet", "RuCp(CO)2⁺": "singlet", "RuCp(CO)2⁻": "singlet"}, "in_ωB97M-V_eV": {"adiabatic ionisation energy": 6.78, "adiabatic electron affinity": 1.72}}, {"species": "Cl", "name": "chlorine atom", "spins": {"Cl": "doublet", "Cl⁺": "triplet", "Cl⁻": "singlet"}, "in_ωB97M-V_eV": {"adiabatic ionisation energy": 12.99, "adiabatic electron affinity": 3.59}}], "thresholds": [{"bond dissociation energy at 0 K": "RuCpCl(CO)2 → RuCp(CO)2 + Cl", "eV": {"ωB97M-V": 3.38, "PBE0-D3(BJ)": 3.29, "r²SCAN-D4": 3.31, "B2GP-PLYP-D3(BJ)": 3.34}, "agreement": "They agree on its sign, and span 0.09 eV (3% of ωB97M-V's).", "of_which_eV": {"zero-point": -0.06, "spin–orbit": -0.04}}, {"dissociative ionisation": "e⁻ + RuCpCl(CO)2 → RuCp(CO)2⁺ + Cl + 2 e⁻", "eV": {"ωB97M-V": 10.15, "PBE0-D3(BJ)": 10.23, "r²SCAN-D4": 10.37, "B2GP-PLYP-D3(BJ)": 10.23}, "agreement": "They agree on its sign, and span 0.22 eV (2% of ωB97M-V's).", "of_which_eV": {"zero-point": -0.04, "spin–orbit": -0.04}, "dissociation_energy_of_RuCpCl(CO)2⁺_into_these_in_ωB97M-V_eV": 2.22}, {"dissociative ionisation": "e⁻ + RuCpCl(CO)2 → RuCp(CO)2 + Cl⁺ + 2 e⁻", "eV": {"ωB97M-V": 16.36, "PBE0-D3(BJ)": 16.26, "r²SCAN-D4": 16.34, "B2GP-PLYP-D3(BJ)": 16.22}, "agreement": "They agree on its sign, and span 0.14 eV (1% of ωB97M-V's).", "of_which_eV": {"zero-point": -0.06, "spin–orbit": -0.01}, "dissociation_energy_of_RuCpCl(CO)2⁺_into_these_in_ωB97M-V_eV": 8.43}, {"dissociative attachment": "e⁻ + RuCpCl(CO)2 → RuCp(CO)2⁻ + Cl", "eV": {"ωB97M-V": 1.65, "PBE0-D3(BJ)": 1.52, "r²SCAN-D4": 1.46, "B2GP-PLYP-D3(BJ)": 1.18}, "agreement": "They agree on its sign, and span 0.47 eV (28% of ωB97M-V's).", "of_which_eV": {"zero-point": -0.11, "spin–orbit": -0.04}, "dissociation_energy_of_RuCpCl(CO)2⁻_into_these_in_ωB97M-V_eV": 2.73}, {"dissociative attachment": "e⁻ + RuCpCl(CO)2 → RuCp(CO)2 + Cl⁻", "eV": {"ωB97M-V": -0.21, "PBE0-D3(BJ)": -0.23, "r²SCAN-D4": -0.26, "B2GP-PLYP-D3(BJ)": -0.17}, "agreement": "They agree on its sign, and span 0.09 eV (43% of ωB97M-V's).", "of_which_eV": {"zero-point": -0.06, "spin–orbit": 0.0}, "dissociation_energy_of_RuCpCl(CO)2⁻_into_these_in_ωB97M-V_eV": 0.87}, {"ion pair": "e⁻ + RuCpCl(CO)2 → RuCp(CO)2⁺ + Cl⁻ + e⁻", "eV": {"ωB97M-V": 6.57, "PBE0-D3(BJ)": 6.71, "r²SCAN-D4": 6.8, "B2GP-PLYP-D3(BJ)": 6.72}, "agreement": "They agree on its sign, and span 0.23 eV (4% of ωB97M-V's).", "of_which_eV": {"zero-point": -0.04, "spin–orbit": 0.0}}]}, {"parts": [{"species": "RuCpCl(CO)", "name": "carbonylchloro(cyclopentadienyl)ruthenium", "spins": {"RuCpCl(CO)": "singlet", "RuCpCl(CO)⁺": "doublet", "RuCpCl(CO)⁻": "doublet"}, "in_ωB97M-V_eV": {"adiabatic ionisation energy": 7.86, "adiabatic electron affinity": 1.76}}, {"species": "CO", "name": "carbon monoxide", "spins": {"CO": "singlet", "CO⁺": "doublet"}, "in_ωB97M-V_eV": {"adiabatic ionisation energy": 14.21}, "notes": ["No form of CO⁻ was found that holds its electron and lies less than 1 eV above CO, in ωB97X-D3(BJ) and without zero-point energy."]}], "thresholds": [{"bond dissociation energy at 0 K": "RuCpCl(CO)2 → RuCpCl(CO) + CO", "eV": {"ωB97M-V": 1.45, "PBE0-D3(BJ)": 1.7, "r²SCAN-D4": 1.78, "B2GP-PLYP-D3(BJ)": 1.68}, "agreement": "They agree on its sign, and span 0.33 eV (23% of ωB97M-V's).", "of_which_eV": {"zero-point": -0.11, "spin–orbit": -0.01}}, {"dissociative ionisation": "e⁻ + RuCpCl(CO)2 → RuCpCl(CO)⁺ + CO + 2 e⁻", "eV": {"ωB97M-V": 9.31, "PBE0-D3(BJ)": 9.53, "r²SCAN-D4": 9.6, "B2GP-PLYP-D3(BJ)": 9.67}, "agreement": "They agree on its sign, and span 0.36 eV (4% of ωB97M-V's).", "of_which_eV": {"zero-point": -0.11, "spin–orbit": -0.01}, "dissociation_energy_of_RuCpCl(CO)2⁺_into_these_in_ωB97M-V_eV": 1.38}, {"dissociative ionisation": "e⁻ + RuCpCl(CO)2 → RuCpCl(CO) + CO⁺ + 2 e⁻", "eV": {"ωB97M-V": 15.66, "PBE0-D3(BJ)": 15.67, "r²SCAN-D4": 15.61, "B2GP-PLYP-D3(BJ)": 15.71}, "agreement": "They agree on its sign, and span 0.10 eV (1% of ωB97M-V's).", "of_which_eV": {"zero-point": -0.11, "spin–orbit": -0.01}, "dissociation_energy_of_RuCpCl(CO)2⁺_into_these_in_ωB97M-V_eV": 7.73}, {"dissociative attachment": "e⁻ + RuCpCl(CO)2 → RuCpCl(CO)⁻ + CO", "eV": {"ωB97M-V": -0.31, "PBE0-D3(BJ)": -0.07, "r²SCAN-D4": -0.05, "B2GP-PLYP-D3(BJ)": -0.09}, "agreement": "They leave its sign open, as one is within 0.05 eV of zero, and span 0.26 eV (84% of ωB97M-V's).", "of_which_eV": {"zero-point": -0.18, "spin–orbit": 0.0}, "dissociation_energy_of_RuCpCl(CO)2⁻_into_these_in_ωB97M-V_eV": 0.77}, {"ion pair": "e⁻ + RuCpCl(CO)2 → RuCpCl(CO)⁻ + CO⁺ + e⁻", "eV": {"ωB97M-V": 13.91, "PBE0-D3(BJ)": 13.91, "r²SCAN-D4": 13.78, "B2GP-PLYP-D3(BJ)": 13.94}, "agreement": "They agree on its sign, and span 0.16 eV (1% of ωB97M-V's).", "of_which_eV": {"zero-point": -0.17, "spin–orbit": 0.0}}]}], "notes": ["Some or all of the channels that give an ion of RuCl(CO)2 are missing here, and they may need much less than those given."]}, "structures": [{"species": "RuCpCl(CO)2", "spin": "singlet", "in_ωB97X-D3(BJ)": {"parts": [{"part": "Ru", "count": 1, "Hirshfeld_charge_e": 0.33}, {"part": "Cp", "count": 1, "distances_Å": {"Ru–C": [2.199, 2.199, 2.231, 2.231, 2.247]}, "Hirshfeld_charge_e": 0.07}, {"part": "Cl", "count": 1, "distances_Å": {"Ru–Cl": 2.368}, "Hirshfeld_charge_e": -0.37}, {"part": "CO", "count": 2, "distances_Å": {"Ru–C": 1.888}, "Hirshfeld_charge_e": -0.01}], "angles_degrees": {"C–Ru–C": [92], "C–Ru–Cl": [89], "C–Ru–Cp": [127], "Cl–Ru–Cp": [121]}, "zero_point_energy_eV": 2.846, "atoms_Å": "Ru 0.000 0.000 0.000; C 0.374 0.840 1.998; C -0.854 0.087 2.059; C -1.778 0.710 1.176; C -1.152 1.827 0.558; C 0.190 1.909 1.076; H 1.278 0.641 2.571; H -1.049 -0.785 2.681; H -2.773 0.336 0.940; H -1.612 2.504 -0.160; H 0.932 2.666 0.822; Cl -1.454 -1.361 -1.281; C 1.170 -1.474 0.153; O 1.873 -2.361 0.287; C 0.810 0.565 -1.610; O 1.287 0.947 -2.572"}}, {"species": "RuCpCl(CO)2⁺", "spin": "doublet", "⟨S²⟩_in_ωB97M-V": 0.76, "spins_relaxed": ["doublet", "quartet"], "starts_relaxed": {"by the learned potential": 34, "by DFT": 4}, "in_ωB97X-D3(BJ)": {"parts": [{"part": "Ru", "count": 1, "Hirshfeld_charge_e": 0.44, "Hirshfeld_spin": 0.56}, {"part": "Cp", "count": 1, "distances_Å": {"Ru–C": [2.199, 2.216, 2.216, 2.242, 2.243]}, "Hirshfeld_charge_e": 0.4, "Hirshfeld_spin": 0.09}, {"part": "Cl", "count": 1, "distances_Å": {"Ru–Cl": 2.247}, "Hirshfeld_charge_e": -0.12, "Hirshfeld_spin": 0.31}, {"part": "CO", "count": 2, "distances_Å": {"Ru–C": 1.952}, "Hirshfeld_charge_e": 0.14, "Hirshfeld_spin": 0.02}], "angles_degrees": {"C–Ru–C": [87], "C–Ru–Cl": [92, 93], "C–Ru–Cp": [125], "Cl–Ru–Cp": [125]}, "zero_point_energy_eV": 2.846, "atoms_Å": "Ru 0.000 0.000 0.000; C 0.898 -1.098 -1.737; C 0.192 -2.035 -0.922; C -1.182 -1.647 -0.896; C -1.334 -0.460 -1.687; C -0.040 -0.132 -2.211; H 1.970 -1.107 -1.940; H 0.630 -2.883 -0.395; H -1.980 -2.169 -0.365; H -2.268 0.057 -1.902; H 0.191 0.709 -2.867; Cl 1.785 -0.161 1.356; C 0.092 1.949 -0.034; O 0.149 3.074 -0.075; C -1.232 0.184 1.503; O -1.952 0.266 2.365"}}, {"species": "RuCpCl(CO)2⁻", "spin": "doublet", "⟨S²⟩_in_ωB97M-V": 0.76, "spins_relaxed": ["doublet", "quartet"], "starts_relaxed": {"by the learned potential": 30, "by DFT": 3}, "in_ωB97X-D3(BJ)": {"parts": [{"part": "Ru", "count": 1, "Hirshfeld_charge_e": 0.28, "Hirshfeld_spin": 0.68}, {"part": "Cp", "count": 1, "distances_Å": {"Ru–C": [2.318, 2.319, 2.322, 2.325, 2.399]}, "Hirshfeld_charge_e": -0.35, "Hirshfeld_spin": 0.14}, {"part": "Cl", "count": 1, "distances_Å": {"Ru–Cl": 2.736}, "Hirshfeld_charge_e": -0.56, "Hirshfeld_spin": 0.16}, {"part": "CO", "count": 2, "distances_Å": {"Ru–C": 1.851}, "Hirshfeld_charge_e": -0.19, "Hirshfeld_spin": 0.01}], "angles_degrees": {"C–Ru–C": [90], "C–Ru–Cl": [91], "C–Ru–Cp": [132], "Cl–Ru–Cp": [109]}, "zero_point_energy_eV": 2.76, "atoms_Å": "Ru 0.000 0.000 0.000; C 0.037 1.062 2.060; C -1.052 0.118 2.070; C -2.032 0.563 1.145; C -1.510 1.699 0.473; C -0.246 2.039 1.077; H 0.928 1.021 2.687; H -1.136 -0.756 2.716; H -2.932 0.019 0.865; H -2.008 2.256 -0.320; H 0.387 2.885 0.811; Cl -1.773 -1.762 -1.112; C 1.262 -1.343 0.167; O 2.075 -2.153 0.315; C 0.675 0.433 -1.668; O 1.108 0.758 -2.691"}}], "run_times": ["ωB97X-D3(BJ) relaxations of a neutral species, with its vibrations, and its single points in four functionals and with spin–orbit coupling, and its ions at that structure, its Hartree–Fock orbitals and its dipole in small fields, in PySCF (16 atoms): 968 s on 16 vCPUs (AMD EPYC).", "search over the ions' shapes, conformers and spins, with the learned potential OrbMol-v2, 4 runs (10 to 16 atoms): 28 to 165 s each on 4 vCPUs (AMD EPYC).", "ωB97X-D3(BJ) relaxations of a cation, with its vibrations, and its single points in four functionals and with spin–orbit coupling, in PySCF (16 atoms): 1,678 s on 16 vCPUs (AMD EPYC).", "ωB97X-D3(BJ) relaxations of an anion, with its vibrations, and its single points in four functionals and with spin–orbit coupling, in PySCF (16 atoms): 2,336 s on 16 vCPUs (Intel Xeon).", "ωB97X-D3(BJ) relaxations of a neutral species, with its vibrations, and its single points in four functionals and with spin–orbit coupling, in PySCF (6 atoms): 340 s on 8 vCPUs (AMD EPYC).", "ωB97X-D3(BJ) relaxations of a neutral species, with its vibrations, and its single points in four functionals and with spin–orbit coupling, and its ions at that structure, its Hartree–Fock orbitals and its dipole in small fields, in PySCF, 3 runs (1 to 10 atoms): 20 to 519 s each on 4 vCPUs (AMD EPYC).", "ωB97X-D3(BJ) relaxations of a cation, with its vibrations, and its single points in four functionals and with spin–orbit coupling, in PySCF, 3 runs (1 to 10 atoms): 14 to 537 s each on 4 vCPUs (AMD EPYC).", "ωB97X-D3(BJ) relaxations of an anion, with its vibrations, and its single points in four functionals and with spin–orbit coupling, in PySCF, 2 runs (1 to 10 atoms): 13 to 441 s each on 4 vCPUs (AMD EPYC).", "ωB97X-D3(BJ) relaxations of a neutral species, with its vibrations, and its single points in four functionals and with spin–orbit coupling, and its ions at that structure, its Hartree–Fock orbitals and its dipole in small fields, in PySCF, 2 runs (14 to 15 atoms): 1,073 to 1,733 s each on 8 vCPUs (AMD EPYC, Intel Xeon).", "ωB97X-D3(BJ) relaxations of a cation, with its vibrations, and its single points in four functionals and with spin–orbit coupling, in PySCF, 2 runs (14 to 15 atoms): 1,146 to 1,763 s each on 8 vCPUs (AMD EPYC).", "ωB97X-D3(BJ) relaxations of an anion, with its vibrations, and its single points in four functionals and with spin–orbit coupling, in PySCF, 2 runs (14 to 15 atoms): 1,974 to 2,035 s each on 8 vCPUs (AMD EPYC).", "ωB97X-D3(BJ) relaxations of an anion, in PySCF (2 atoms): 14 s on 4 vCPUs (AMD EPYC)."]}